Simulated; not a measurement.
{"formula": "Rb2BaMgCl6", "space_group": "P2_1/c", "property": "effective masses", "method": {"name": "r²SCAN+rVV10 without spin–orbit coupling or phonons, as the bare bands' conductivity masses, averaged over each edge's carriers at 300 K", "program": "The DFT code and BoltzTraP2 26.3.1", "known_error": "We have no test on bands as narrow as its holes', whose masses depend strongly on the functional, and whose real carriers often hop as small polarons, while in our tests the electrons' masses of 12 semiconductors were 8% off HSE06's."}, "notes": ["A carrier's mass is the harmonic mean over directions.", "The distance to the next band is the least at one k-point, among the states within 0.1 eV of the edge.", "Spin–orbit coupling splits a degenerate valence top, and can make the holes' density-of-states mass lighter.", "Coordinates of k are in the reciprocal axes of the conventional cell.", "The remaining notes are on the crystal's structure and ground state.", "The gap of a halide in r²SCAN+rVV10 is typically 25 to 35% too narrow, by our tests."], "structure": {"cell": {"a": 7.388, "b": 7.705, "c": 12.908, "beta": 124.26}, "sites": [["Rb", "4e", 0.2737, 0.0648, 0.7528], ["Ba", "2a", 0, 0, 0], ["Mg", "2d", 0.5, 0, 0.5], ["Cl", "4e", 0.187, 0.0214, 0.2748], ["Cl", "4e", 0.2663, 0.6787, 0.0441], ["Cl", "4e", 0.3739, 0.2245, 0.0475]], "relaxed_in": "r²SCAN+rVV10", "starting_structure": "a calculated one from the Alexandria database"}, "values": {"electron_mass_mₑ": 0.41, "electron_masses_by_direction_mₑ": {"normal to the bc plane": 0.41, "along b": 0.41, "along c": 0.42}, "electron_density_of_states_mass_mₑ": 0.4, "effective_density_of_conduction_states_at_300_K_per_cm3": 6.4e+18, "conduction_bottom_at": "Γ", "distance_to_the_next_conduction_band_eV": 0.39, "hole_mass_mₑ": 16, "hole_masses_by_direction_mₑ": {"along b": 12, "at 2° from a": 16, "at 2° from the normal to the ab plane": 23}, "hole_density_of_states_mass_mₑ": 16, "effective_density_of_valence_states_at_300_K_per_cm3": 1.6e+21, "valence_top_at": "zone-boundary point k = (0, 0.5, 0.5)", "distance_to_the_next_valence_band_eV": 0.0}, "ground_state": {"method": "r²SCAN+rVV10", "program": "dft", "energy_above_hull_meV_per_atom": 60, "magnetic_order": "none"}, "notes_on_the_results": {"notes": ["Two bands meet at the valence top, to within 5 meV."]}, "run_times": {"this_property": ["r²SCAN+rVV10 single point with band energies, 6 runs (20 atoms, 18 k-points): from 13 s (bands at 40 k-points) to 72 s (bands at 320 k-points) on 16 vCPUs (Intel Xeon), summing to 3.3 min.", "BoltzTraP2, band interpolation and Boltzmann transport (20 atoms, 17 bands, 521 irreducible k-points): 21 s on 4 vCPUs (AMD EPYC).", "Together these used 54 vCPU-minutes."]}}